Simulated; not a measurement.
{"formula": "Ce3NpO8", "space_group": "R-3m", "property": "relaxed structure and formation energy", "method": {"name": "r²SCAN", "program": "dft", "known_error": "On compounds of Pa to Cm in our tests, with or without rVV10, it missed over 50 measured formation enthalpies by 0.07 to 0.08 eV per atom and 147 volumes by 2.2% on average."}, "notes": ["A learned potential took the relaxation's first steps, and DFT finished it. No distortion of lower symmetry was looked for, except any that an order of spins or orbitals brings, so the crystal may be unstable against one.", "The values with spin–orbit coupling rest on a further run, with no atom moved and the spins started along c. All the others leave it out. With Pa to Cm we haven't tested the coupling's effect on the formation energy against measurement, and it can differ much between functionals and between programs.", "The hull is built from a list of measured and predicted phases of these elements, in the same method. Most of those were relaxed by a learned potential and then loosely by DFT, which in a few left the potential's cell as it was.", "In our tests the cohesive energies of Th to Cm missed by up to 1 eV per atom.", "A label such as Ce1 counts that element's sites, in the structure's order.", "The formation energy is relative to fcc Ce, α-Np and O₂ molecules.", "Our list of phases has no other structure of this formula, so none was compared.", "A partly filled 5f shell has several states in r²SCAN, and a calculation can end in one that is up to 0.1 eV per atom above the lowest, with another gap and another ranking of the magnetic orders.", "The moments on neptunium are the spins alone, without the orbital moment, which opposes the spin and is usually as large or larger. The real moments on neptunium, and their order, may be quite different, or they may vanish.", "Neptunium has no stable isotope, so this crystal is radioactive.", "Its two gaps alone don't show whether spin–orbit coupling has inverted the bands.", "With spin–orbit coupling a gap in r²SCAN is usually too narrow, unless the bands are inverted, so it needn't be nearer the real one than the gap without.", "r²SCAN can choose the wrong magnetic order, or give one to a crystal that really has none."], "caution": "Some of these results are doubtful; see the notes after them.", "structure": {"cell": {"a": 3.845, "c": 37.599}, "sites": [["Ce", "3a", 0, 0, 0], ["Ce", "6c", 0, 0, 0.2498], ["Np", "3b", 0, 0, 0.5], ["O", "6c", 0, 0, 0.0627], ["O", "6c", 0, 0, 0.1868], ["O", "6c", 0, 0, 0.3125], ["O", "6c", 0, 0, 0.4383]], "relaxed_in": "r²SCAN", "before_relaxation": {"source": "a calculated one, made by putting other elements into a structure from the Materials Project or the Crystallography Open Database and relaxing it with the learned potential PET-OMat", "space_group": "R-3m", "cell": {"a": 3.858, "c": 37.675}, "sites": [["Ce", "3a", 0, 0, 0], ["Ce", "6c", 0, 0, 0.2495], ["Np", "3b", 0, 0, 0.5], ["O", "6c", 0, 0, 0.0637], ["O", "6c", 0, 0, 0.1852], ["O", "6c", 0, 0, 0.312], ["O", "6c", 0, 0, 0.4407]]}}, "values": {"formation_energy_eV_per_atom": -3.714, "energy_above_hull_meV_per_atom": 1, "cohesive_energy_eV_per_atom": 6.96, "band_gap_eV": 0.33, "gap_is_direct": true, "least_direct_gap_eV": 0.33, "density_g_per_cm3": 8.13, "volume_Å3_per_atom": 13.37, "magnetic_order": "ferromagnetic", "kind_of_order_is_decided_in_this_method": false, "net_moment_μB_per_formula_unit": 3.0, "formation_energy_with_spin_orbit_eV_per_atom": -3.719, "band_gap_with_spin_orbit_eV": 0.23, "dimensions_of_bonding": 3, "is_polar": false, "nearest_neighbours_Å": {"Np–O": 2.32, "Ce–O": 2.35}, "neighbours": {"Ce1 and Ce2": "8 O at 2.35 to 2.37 Å [CeO₈ cube]", "Np": "8 O (2 at 2.32 and 6 at 2.35 Å) [NpO₈ cube]", "O1 and O3": "4 Ce at 2.35 to 2.36 Å", "O2": "3 Np at 2.35 Å and 1 Ce at 2.37 Å", "O4": "1 Np at 2.32 Å and 3 Ce at 2.36 Å"}, "shortest_distances_of_other_pairs_Å": {"Ce–Np": 3.84, "Ce–Ce": 3.84, "Np–Np": 3.84}, "lowest_mixture_of_other_formulas": [{"formula": "Ce2NpO6", "space_group": "Immm", "share_of_atoms": 0.75, "formation_energy_eV_per_atom": -3.714, "structure_is_by_analogy": true}, {"formula": "CeO2", "space_group": "Fm-3m", "share_of_atoms": 0.25, "formation_energy_eV_per_atom": -3.718, "structure_is_from": "the Materials Project"}], "energy_above_that_mixture_meV_per_atom": 1}, "notes_on_the_results": {"notes": ["Through its 8 O, Ce1 shares edges with 12 Ce. Through its 8 O, Ce2 shares edges with 9 Ce and 3 Np. Through its 8 O, Np shares edges with 6 Ce and 6 Np.", "The relaxed crystal is itself among the listed phases, one built by analogy with a form of Ce₃UO₈.", "The magnetic order is undecided, since the lowest states are too close to rank with confidence.", "The band gap is direct, at the zone-boundary point k = (0, 0.5, 1). Both edges of the gap belong to the majority spin. The valence bands are as high at the zone-boundary point k = (0.5, 0, 0.5), to within 0.01 eV. The conduction bands are as low at Γ, to within 0.01 eV. r²SCAN puts the filled 5f levels of neptunium too high and the empty ones too low, so the real gap may be much wider than r²SCAN's, as it was by 1.5 to 2 eV in our tests of three dioxides. Here k is in the reciprocal axes of the conventional cell."]}, "run_times": {"relaxation_and_ground_state": ["r²SCAN single point, 13 runs: from 34 s (12 atoms, 128 k-points, spin-polarised, light settings) to 7.4 min (48 atoms, 64 k-points, spin-polarised, light settings) on 4 vCPUs, summing to 37 min.", "r²SCAN relaxation (12 atoms, 256 k-points, spin-polarised, 9 steps): 4.4 min on 4 vCPUs (AMD EPYC).", "r²SCAN single point with band energies, 3 runs (12 atoms, spin-polarised): from 32 s (100 k-points, bands at 11 k-points) to 6.3 min (338 k-points, bands at 13 k-points) on 4 vCPUs, summing to 9.3 min.", "r²SCAN+SOC single point with band energies (12 atoms, 100 k-points, bands at 11 k-points): 12 min on 4 vCPUs (AMD EPYC 7R43).", "r²SCAN+SOC single point with band energies (12 atoms, 100 k-points, with a search for the band edges over many further k-points): 16 s on one H100 GPU.", "Together these used 4.2 vCPU-hours and 16 s of an H100."]}}